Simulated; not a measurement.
{"formula": "Y2SiO4S", "space_group": "Pbcm", "property": "refractive index and optical absorption", "method": {"name": "r²SCAN by independent particles, moved to HSE06's gap, without excitons, local fields, phonons or spin–orbit coupling", "program": "dft", "known_error": "In our tests on 54 crystals with direct gaps over 1.2 eV, it missed the refractive index measured below the gap by 3% on average, while Abbe numbers were about a quarter too high, and absorption near the edge was often only half the measured."}, "notes": ["The onsets share the error of HSE06's gap. In our tests on 150 semiconductors to which it gave 1 to 4 eV, HSE06 missed the measured gap by 0.3 eV on average, and was up to about 1 eV too narrow in ionic ones.", "The remaining notes are on the crystal's structure and ground state.", "The gap in r²SCAN is typically 20 to 30% too narrow, by our tests."], "structure": {"cell": {"a": 6.061, "b": 6.916, "c": 10.669}, "sites": [["Y", "4c", 0.1141, 0.25, 0], ["Y", "4d", 0.348, 0.529, 0.25], ["Si", "4c", 0.6192, 0.25, 0], ["O", "8e", 0.2184, 0.5679, 0.0289], ["O", "8e", 0.4575, 0.2383, 0.6218], ["S", "4d", 0.0353, 0.8278, 0.25]], "relaxed_in": "r²SCAN", "starting_structure": "a guess, made by putting other elements into another crystal's structure, and relaxing or resizing it with learned potentials"}, "values": {"refractive_index_at_long_wavelengths": 2.05, "electronic_permittivity": 4.18, "refractive_index_at_589_nm": 2.1, "refractive_index_at_589_nm_by_polarisation": {"along a": 2.1, "along b": 2.11, "along c": 2.1}, "birefringence_at_long_wavelengths": 0.009, "birefringence_at_589_nm": 0.012, "abbe_number": 25, "onset_of_direct_absorption_at_1_per_μm_eV": 3.73, "onset_above_band_gap_eV": 0.03, "onset_of_direct_absorption_at_10_per_μm_eV": 3.93, "direct_absorption_at_589_nm_per_μm": 0, "efficiency_of_an_ideal_solar_cell_0.5_μm_thick_by_direct_absorption_percent": 0.4}, "ground_state": {"method": "r²SCAN", "program": "dft", "energy_above_hull_meV_per_atom": 0, "magnetic_order": "none"}, "notes_on_the_results": {"notes": ["Every transition is moved up by 0.67 eV, which makes the least direct gap 3.73 eV, as in HSE06. The band gap in HSE06 is 3.70 eV, and without phonons nothing is absorbed between the two.", "The transition across r²SCAN's least direct gap, at Γ, is allowed: its Kane energy 2|p|²/m is 2.84 eV, as a mean over polarisations (0.00 along a, 8.5 along b and 0.00 along c).", "Some polarisation reaches 1 per μm at 3.73 eV, and at 4.28 eV all of them do, a spread of 0.55 eV. By axis, it is first reached at 4.00 eV along a, 3.73 eV along b and 4.28 eV along c.", "Up to 11 eV, the mean ε₂, smoothed, has peaks of 1.2 at 4.1 eV, 5.5 at 7.0 eV and 4.6 at 9.5 eV."]}, "run_times": {"this_property": ["HSE06 single point with band energies (32 atoms, 18 k-points, bands at 7 k-points): 46 s on 16 vCPUs (AMD EPYC).", "r²SCAN single point with independent-particle optics, 2 runs (32 atoms, 36 k-points): 28 s (1 k-point for the optics, 91 empty bands) and 14 min (136 empty bands) on 4 vCPUs (AMD EPYC).", "Together these used 70 vCPU-minutes."]}}